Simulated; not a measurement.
{"formula": "Sc4GaSe2S", "space_group": "P2/m", "property": "electric field gradients and quadrupole couplings", "method": {"name": "r²SCAN", "program": "dft", "known_error": "In our tests on 74 crystals, 83 quadrupole couplings of various elements lay typically 10% from the measured ones, and within 25% four times in five, though small ones can be far off."}, "notes": ["The gradients are for atoms at rest. Vzz is the tensor's principal value of largest size. A coupling is the size of eQVzz/h, for the isotope's tabulated quadrupole moment Q (Stone, IAEA, INDC(NDS)-0833, 2021). A site's number counts its element's sites in the structure's order."], "structure": {"cell": {"a": 6.659, "b": 3.785, "c": 6.704, "beta": 109}, "sites": [["Sc", "2m", 0.2527, 0, 0.7684], ["Sc", "2n", 0.2459, 0.5, 0.2392], ["Ga", "1a", 0, 0, 0], ["Se", "1f", 0, 0.5, 0.5], ["Se", "1g", 0.5, 0, 0.5], ["S", "1e", 0.5, 0.5, 0]], "relaxed_in": "r²SCAN", "starting_structure": "a calculated one from the Alexandria database"}, "values": {"sites": {"Sc1": {"Vzz_1e21_V_per_m2": -2.16, "asymmetry": 0.11, "isotope": "45Sc", "quadrupole_coupling_size_MHz": 11.5, "highest_NQR_line_MHz": 2.46}, "Sc2": {"Vzz_1e21_V_per_m2": 2.36, "asymmetry": 0.01, "isotope": "45Sc", "quadrupole_coupling_size_MHz": 12.5, "highest_NQR_line_MHz": 2.68}, "Ga": {"Vzz_1e21_V_per_m2": 3.5, "asymmetry": 0.17, "Vzz_axis": "along b", "isotope": "69Ga", "quadrupole_coupling_size_MHz": 14.5, "highest_NQR_line_MHz": 7.28}, "Se1": {"Vzz_1e21_V_per_m2": 2.42, "asymmetry": 0.41}, "Se2": {"Vzz_1e21_V_per_m2": 2.91, "asymmetry": 0.71}, "S": {"Vzz_1e21_V_per_m2": -0.79, "asymmetry": 0.38, "isotope": "33S", "quadrupole_coupling_size_MHz": 1.33, "highest_NQR_line_MHz": 0.679}}}, "ground_state": {"method": "r²SCAN", "program": "dft", "energy_above_hull_meV_per_atom": 50, "magnetic_order": "none"}, "notes_on_the_results": {"notes": ["By Löwdin's projections, Ga's p orbital along the axis of Vzz holds 0.90 electrons, and the two across it 0.99 each on average. These counts move charge from anions to cations, so they compare only between sites with like neighbours, and to about 0.03 electron. In our tests an imbalance of under 0.2 electron followed the gradient poorly.", "At Sc1, Sc2, Se1, Se2 and S, a coarser mesh of k-points may change the gradient by up to a quarter, or by 0.04 × 10²¹ V/m² where it is small."]}, "run_times": {"this_property": ["r²SCAN single point with electric field gradients, 2 runs (8 atoms): 17 s (1,152 k-points) and 33 s (2,376 k-points) on 16 vCPUs (AMD EPYC).", "r²SCAN single point (8 atoms, 560 k-points): 14 s on 16 vCPUs (AMD EPYC).", "Together these used 17 vCPU-minutes."]}}